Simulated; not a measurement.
{"formula": "YNiAuSi2", "space_group": "I-4m2", "property": "Mössbauer parameters", "of": {"nucleus": "197Au"}, "method": {"name": "r²SCAN", "program": "dft", "known_error": "Those of linear gold(I) were 11 to 38% too small, and those of square-planar gold(III) up to 1.9 mm/s off, most of all where the measured one is near zero."}, "notes": ["Spin–orbit coupling is left out, which can move the gradients at and beside Au. In our tests it moved some heavy elements' by next to nothing, and Bi's in Bi₂Se₃ by over half.", "The line was fitted to shifts from −1.47 to +2.45 mm/s, so one outside that range may be further off."], "structure": {"cell": {"a": 4.064, "c": 9.997}, "sites": [["Y", "2a", 0, 0, 0], ["Ni", "2c", 0, 0.5, 0.25], ["Au", "2d", 0, 0.5, 0.75], ["Si", "4e", 0, 0, 0.3837]], "relaxed_in": "r²SCAN", "starting_structure": "a calculated one from the Open Quantum Materials Database"}, "values": {"sites": {"Au": {"isomer_shift_mm_per_s": null, "quadrupole_splitting_mm_per_s": -0.29, "Vzz_1e21_V_per_m2": -2.75, "asymmetry": 0, "Vzz_axis": "along c"}}}, "ground_state": {"method": "r²SCAN", "program": "dft", "energy_above_hull_meV_per_atom": 49, "magnetic_order": "none"}, "notes_on_the_results": {"notes": ["The parameters are for atoms at rest. Velocities are for the γ ray of 77.3 keV. The splitting has the sign of eQVzz, for the ground level's tabulated quadrupole moment Q of +547 mb (Stone, IAEA, INDC(NDS)-0833, 2021).", "At Au the isomer shift comes out as +3.34 mm/s.", "By Löwdin's projections in the DFT code, Au's d orbitals hold 9.52 electrons, and dxy + dx²−y² − (dxz + dyz)/2 − dz² is +0.02, with z along the axis of Vzz. These counts move charge from anions to cations, so they compare only between sites with like neighbours, and to about 0.03 electron. A positive imbalance makes Vzz more positive, but uneven p orbitals, which aren't counted, often outweigh it.", "The isomer shift is against a source in Pt, from the density at the nucleus by a straight line that is fitted to the measured shifts of 12 sites. It misses those by nearly a fifth of their range, so the shift isn't given as a value."]}, "run_times": {"this_property": ["r²SCAN single point with electric field gradients (5 atoms, 4,800 k-points): 56 s on 4 vCPUs (Intel Xeon).", "r²SCAN single point with electric field gradients on a coarser k-mesh as a check (5 atoms, 2,304 k-points): 20 s on 4 vCPUs (Intel Xeon).", "r²SCAN single point (5 atoms, 1,125 k-points): 21 s on 4 vCPUs (AMD EPYC).", "Together these used 6.5 vCPU-minutes."]}}